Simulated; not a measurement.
{"formula": "MnSc2Se4", "space_group": "C2/m", "property": "lattice thermal conductivity", "of": {"temperature_K": 300}, "method": {"name": "the phonons' Boltzmann equation with three-phonon, four-phonon and isotope scattering but none by spins, and wave-like tunnelling between branches, on forces from r²SCAN", "program": "The DFT code, phono3py 4.13 and FourPhonon 1.3, with our own scripts for the force constants", "known_error": "In our test of r²SCAN near 300 K on 44 crystals that are bonded in three dimensions, it lay typically 13% above single crystals' measured values and 50% above polycrystals', and one in ten was off by a factor of 2. None of those was a metal or a magnet, or held hydrogen."}, "notes": ["The crystal is taken as perfectly ordered, and any mixing of its elements on one kind of site, as in a solid solution, would usually lower the conductivity, and greatly if their masses differ widely.", "The conductivity is a mean over directions, for the perfect lattice as it is at 0 K, whether or not that survives to this temperature.", "The force constants were fitted to the forces in 100 randomly displaced supercells, with Born charges found by perturbation theory with PBEsol+U, on the crystal as relaxed in that, with a U of 3.9 eV on Mn.", "The forces are those of the antiferromagnetic state that was calculated, at 0 K. Heat that the spins carry is left out, and so is their scattering of phonons. That scattering would lower the lattice's part, above all where the spins are disordered. In our test at 300 K, MnF₂, MnO and MnTe, and NiO and Fe₂O₃ with a U, came out at 0.7 to 1.4 times their measured conductivities, but Cr₂O₃ at 3.4 times.", "The strongest bonds set the cubic forces' share, which says little of a loosely held atom.", "The carriers' medians are weighted by the heat that each mode carries, and that of the free path needn't be the product of the other two. These medians follow whichever modes still carry the heat, so more scattering can raise them.", "Branches are counted from the lowest at each wavevector.", "The phonons' mesh has 1,530 wavevectors, and a listed mode's share of the heat is that of all its equivalent wavevectors together. The modes nearest Γ also stand for the longer waves that the mesh misses, so their shares, and those of the lowest frequencies, depend on the mesh.", "Tunnelling between branches is in the conductivity, and is left out of the shares of the heat and of the medians.", "An element's sites are numbered in the order in which the structure lists them.", "The heat capacity and the diffusivity too are the vibrations' alone.", "Wavevectors q are in the reciprocal axes of the conventional cell.", "The remaining notes are on the crystal's structure and ground state.", "r²SCAN can choose the wrong magnetic order, or give one to a crystal that really has none."], "caution": "Some of these results are doubtful; see the notes after them.", "values": {"conductivity_W_per_m_K": 2.9, "conductivity_by_axis_W_per_m_K": {"a": 2.1, "b": 3.9, "c": 2.7}, "principal_conductivities_W_per_m_K": [2.0, 2.7, 3.9], "isotopically_pure_conductivity_W_per_m_K": 2.9, "conductivity_in_100_nm_grains_W_per_m_K": 2.2, "conductivity_by_axis_within_one_100_nm_grain_W_per_m_K": {"a": 1.6, "b": 3.1, "c": 2.0}, "frequency_below_which_heat_is_carried_in_100_nm_grains_cm-1": {"50%": 70, "90%": 203}, "percent_of_heat_by_the_lowest_three_branches_in_100_nm_grains": 65, "lattice_thermal_diffusivity_mm2_per_s": 1.7, "isochoric_heat_capacity_MJ_per_m3_K": 1.7, "heat_carriers": {"median_free_path_nm": 14, "median_speed_km_per_s": 2.3, "median_lifetime_ps": 6.1, "percent_of_heat_capacity_that_carries_half_the_heat": 1.9}, "frequency_below_which_heat_is_carried_cm-1": {"50%": 57, "90%": 169}, "percent_of_heat_by_frequency_cm-1": {"0 to 25": 17, "25 to 50": 26, "50 to 75": 21, "75 to 100": 12, "100 to 125": 8, "125 to 150": 4, "150 to 175": 2, "175 to 200": 1, "200 to 225": 3, "225 to 250": 3, "over 250": 3}, "percent_of_heat_by_branch": {"1": 19, "2": 29, "3": 24, "4": 3, "5": 4, "6": 3, "7 to 21": 18}, "modes_that_carry_the_most_heat": [{"branch": 3, "at": "q = (1/5, 0, 0)", "equivalent_wavevectors": 2, "frequency_cm-1": 24, "speed_km_per_s": 4.5, "lifetime_ps": 52, "percent_of_heat": 2.2}, {"branch": 2, "at": "q = (1/5, 1/17, 0)", "equivalent_wavevectors": 4, "frequency_cm-1": 20, "speed_km_per_s": 2.7, "lifetime_ps": 80, "percent_of_heat": 2.2}, {"branch": 3, "at": "q = (0, 1/17, 0)", "equivalent_wavevectors": 2, "frequency_cm-1": 25, "speed_km_per_s": 4.8, "lifetime_ps": 42, "percent_of_heat": 2.1}, {"branch": 2, "at": "q = (1/5, 1/17, −1/9)", "equivalent_wavevectors": 4, "frequency_cm-1": 22, "speed_km_per_s": 2.8, "lifetime_ps": 51, "percent_of_heat": 1.6}, {"branch": 3, "at": "q = (0, 0, 1/9)", "equivalent_wavevectors": 2, "frequency_cm-1": 28, "speed_km_per_s": 4.4, "lifetime_ps": 33, "percent_of_heat": 1.5}, {"branch": 3, "at": "q = (0, 1/17, 1/9)", "equivalent_wavevectors": 4, "frequency_cm-1": 38, "speed_km_per_s": 4.5, "lifetime_ps": 18, "percent_of_heat": 1.4}, {"branch": 3, "at": "q = (1/5, 0, −1/9)", "equivalent_wavevectors": 2, "frequency_cm-1": 28, "speed_km_per_s": 4.6, "lifetime_ps": 28, "percent_of_heat": 1.4}, {"branch": 3, "at": "q = (1/5, 1/17, −1/9)", "equivalent_wavevectors": 4, "frequency_cm-1": 35, "speed_km_per_s": 4.4, "lifetime_ps": 18, "percent_of_heat": 1.3}], "heat_capacity_weighted_anharmonic_linewidth_percent_of_frequency": 2.1, "cubic_forces_at_classical_thermal_displacements_percent_of_harmonic": 19, "four_phonon_percent_of_heat_carrying_phonons_scattering": 8, "tunnelling_percent_of_conductivity": 6}, "structure": {"cell": {"a": 14.194, "b": 3.839, "c": 6.692, "beta": 117.64}, "sites": [["Mn", "2a", 0, 0, 0], ["Sc", "4i", 0.2634, 0, 0.2758], ["Se", "4i", 0.1221, 0, 0.4443], ["Se", "4i", 0.3684, 0, 0.0244]], "relaxed_in": "r²SCAN", "starting_structure": "a calculated one from the Alexandria database"}, "ground_state": {"method": "r²SCAN", "program": "dft", "energy_above_hull_meV_per_atom": 15, "magnetic_order": "antiferromagnetic"}, "notes_on_the_results": {"notes": ["Those differ slightly, which adds to the error of any difference between the runs, and can by itself fail a check.", "The direction of the lowest principal value lies 13° from the normal to b and c.", "The conductivity would be 9% higher without four-phonon scattering, and unchanged in the relaxation-time approximation.", "Our own correction for the longest sound waves, which phono3py's mesh samples poorly, gives 9% of the conductivity.", "The grains' walls are taken to scatter every phonon. The conductivity in grains includes 0.17 W/(m K) of tunnelling, which was calculated again with the walls' scattering added to the modes' widths. The values by axis within one grain include tunnelling.", "Tunnelling isn't calculated again for the mean values without four-phonon scattering and with one isotope of each element, but is held at 0.16 W/(m K).", "By the fitted force constants, the lowest optical mode at Γ is 83 cm⁻¹, moving the atoms mostly along b, with 72% of its kinetic energy on Mn and 19% on Se (17% on Se1); and the lowest mode of the waves that double the cell, at q = (1, 0, 1/2), is 45 cm⁻¹, with 66% of its kinetic energy on Se (40% on Se1 and 26% on Se2), 20% on Sc and 14% on Mn. A mode can be low because its atoms are heavy, so these shares needn't show which atom is held most loosely.", "A separate calculation of its harmonic spectrum, by frozen waves, found no imaginary mode at its own wavevectors.", "The remaining notes are on the crystal's structure and ground state.", "The crystal lies 15 meV per atom above another structure of this formula, one from the Materials Project in space group Fd-3m.", "Without a U, the gap in r²SCAN of a compound with moments on an open d shell can be several times too narrow."]}, "run_times": {"this_property": ["Drawing of randomly displaced supercells: 1 s on 4 vCPUs (Intel Xeon).", "r²SCAN single point, 104 runs (spin-polarised): from 23 s (56 atoms, 5 k-points) to 98 s (70 atoms, 16 k-points) on 16 vCPUs (AMD EPYC), summing to 83 min.", "PBEsol+U single point (14 atoms, 30 k-points, spin-polarised): 10 s on 4 vCPUs (AMD EPYC).", "PBEsol+U single point (14 atoms, 112 k-points, spin-polarised): 12 s on 16 vCPUs (AMD EPYC).", "PBEsol+U relaxation, 2 runs (14 atoms, spin-polarised): 6 s (30 k-points, 6 steps) and 11 s (70 k-points, 2 steps) on 16 vCPUs (AMD EPYC).", "PBEsol+U single point with band energies, 2 runs (14 atoms, 112 k-points, spin-polarised): 12 s (bands at 22 k-points) and 29 s (bands at 128 k-points) on 16 vCPUs (AMD EPYC).", "PBEsol+U DFPT permittivity and Born charges with their ground state (14 atoms, 72 k-points, 144-point k-mesh for the field's response in a reduced basis, spin-polarised): 11 min on 16 vCPUs (AMD EPYC).", "PBEsol+U DFPT permittivity and Born charges with their ground state (14 atoms, 288 k-points, further k-points of its own for the field's response, spin-polarised): 3.0 min on 16 vCPUs (AMD EPYC).", "phono3py and FourPhonon, phonon Boltzmann transport with three-phonon scattering and randomly sampled four-phonon processes, after a fit of force constants to given forces (7 atoms, 1,530 three-phonon q-points): 9.5 min on 16 vCPUs (AMD EPYC).", "Together these used 29 vCPU-hours."]}}